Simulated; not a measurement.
{"formula": "CsCaCrF6", "space_group": "Imma", "property": "effective masses", "method": {"name": "r²SCAN+U without spin–orbit coupling or phonons, as the bare bands' conductivity masses, averaged over each edge's carriers at 300 K", "program": "The DFT code and BoltzTraP2 26.3.1"}, "notes": ["A carrier's mass is the harmonic mean over directions.", "The distance to the next band is the least at one k-point, among the states within 0.1 eV of the edge.", "The moments are held in their order, which a real crystal may have lost at 300 K. Another order, even of nearly the same energy, can halve or double a heavy mass.", "Values are capped at 50 mₑ. A heavier mass is only rough, and the interpolation's noise can make it far too light.", "These masses can depend strongly on the U, and with the same U two codes differed by a quarter in one of our tests. Real carriers in such a crystal may hop as small polarons, which are left out.", "Coordinates of k are in the reciprocal axes of the conventional cell.", "The remaining notes are on the crystal's structure and ground state.", "In our tests on five chlorides and bromides, the gap in r²SCAN with a U was up to 1.5 eV too narrow. We have tested no fluoride, whose gap may be several eV too narrow.", "r²SCAN+U can choose the wrong magnetic order, or give one to a crystal that really has none."], "caution": "Some of these results are doubtful; see the notes after them.", "structure": {"cell": {"a": 7.591, "b": 7.841, "c": 10.49}, "sites": [["Cs", "4e", 0, 0.25, 0.6066], ["Ca", "4a", 0, 0, 0], ["Cr", "4c", 0.25, 0.25, 0.25], ["F", "4e", 0, 0.25, 0.2712], ["F", "4e", 0, 0.25, 0.9018], ["F", "16j", 0.2329, 0.0789, 0.1223]], "relaxed_in": "r²SCAN+U (U = 1 eV on Cr)", "starting_structure": "a calculated one from the Alexandria database"}, "values": {"electron_mass_mₑ": 1.6, "electron_masses_by_direction_mₑ": {"along a": 0.57, "along c": 24, "along b": 43}, "electron_density_of_states_mass_mₑ": 4.8, "effective_density_of_conduction_states_at_300_K_per_cm3": 2.6e+20, "conduction_bottom_at": "Γ", "distance_to_the_next_conduction_band_of_its_spin_eV": 0.69, "hole_mass_mₑ": "over 50", "hole_masses_by_direction_mₑ": {"along c": "over 50", "along b": "over 50", "along a": "over 50"}, "hole_density_of_states_mass_mₑ": 29, "effective_density_of_valence_states_at_300_K_per_cm3": 3.8e+21, "valence_top_at": "zone-boundary point k = (0.5, 0, 0.5)", "distance_to_the_next_valence_band_of_its_spin_eV": 0.19}, "ground_state": {"method": "r²SCAN+U", "program": "dft", "energy_above_hull_meV_per_atom": 14, "magnetic_order": "antiferromagnetic"}, "notes_on_the_results": {"notes": ["The valence band comes within 0.02 eV of its top at Γ too.", "Holes, whose edge lies at the zone-boundary point k = (0.5, 0, 0.5): 250 mₑ along c, 410 along b and 470 along a, with a harmonic mean of 350. Their band comes within 0.02 eV of that edge at Γ, where the gap counts as direct. Their density-of-states mass, with all bands and valleys, is 28.6 mₑ. At the edge's own wavevector, the next band of its spin lies 0.20 eV lower. Among the states within 0.1 eV of the edge, that vertical distance falls to about 0.19 eV."], "on_the_method": {"known_error": "We have no test on magnets or on bands as narrow as its holes', whose masses depend strongly on the functional and the U, and whose real carriers often hop as small polarons."}}, "run_times": {"this_property": ["r²SCAN+U single point with band energies, 5 runs (18 atoms, 5×5×5 k-mesh, spin-polarised): from 33 s (bands at 57 k-points) to 76 s (bands at 291 k-points) on 16 vCPUs, summing to 4.3 min.", "BoltzTraP2, band interpolation and Boltzmann transport (18 atoms, 8 bands, 573 irreducible k-points): 7 s on 4 vCPUs (AMD EPYC).", "Together these used 70 vCPU-minutes."]}}